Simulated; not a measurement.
{"formula": "Ba2MgC6O6N6", "space_group": "R-3", "property": "relaxed structure and formation energy", "method": {"name": "r²SCAN", "program": "dft", "known_error": "On compounds other than oxides and halides in our tests, it missed measured formation enthalpies by 0.06 eV per atom and volumes by 1.6% on average. Its competing phases and elements may have used one too. Put on one zero, their energies agreed within 0.13 meV per atom in nine of ten, but about one magnetic run in fifty ended in another state."}, "notes": ["A learned potential took the relaxation's first steps, and DFT finished it. No distortion of lower symmetry was looked for, except any that an order of spins or orbitals brings, so the crystal may be unstable against one.", "The hull is built from a list of measured and predicted phases of these elements, in the same method. Most of those were relaxed by a learned potential and then loosely by DFT, which in a few left the potential's cell as it was.", "Our list of phases has no other structure of this formula, so none was compared.", "The gap in r²SCAN is typically 20 to 30% too narrow, by our tests."], "structure": {"cell": {"a": 6.986, "c": 16.975}, "sites": [["Ba", "6c", 0, 0, 0.216], ["Mg", "3a", 0, 0, 0], ["C", "18f", 0.0583, 0.2121, 0.5896], ["O", "18f", 0.0265, 0.7772, 0.0778], ["N", "18f", 0.0595, 0.219, 0.4101]], "relaxed_in": "r²SCAN", "before_relaxation": {"source": "a measured one from the Crystallography Open Database", "space_group": "R-3", "cell": {"a": 6.979, "c": 16.976}, "sites": [["Ba", "6c", 0, 0, 0.2166], ["Mg", "3a", 0, 0, 0], ["C", "18f", 0.0571, 0.2126, 0.5896], ["O", "18f", 0.0251, 0.7752, 0.0786], ["N", "18f", 0.0604, 0.2204, 0.4104]]}}, "values": {"formation_energy_eV_per_atom": -1.323, "energy_above_hull_meV_per_atom": 2, "cohesive_energy_eV_per_atom": 5.95, "band_gap_eV": 4.75, "gap_is_direct": true, "least_direct_gap_eV": 4.75, "density_g_per_cm3": 3.83, "volume_Å3_per_atom": 11.39, "magnetic_order": "none", "dimensions_of_bonding": 3, "is_polar": false, "nearest_neighbours_Å": {"C–O": 1.29, "C–N": 1.34, "Mg–O": 2.12, "Ba–N": 2.82}, "neighbours": {"Ba": "3 N at 2.82 Å and 6 O (3 at 2.87 and 3 at 2.93 Å) [3 more N at 3.57 Å]", "Mg": "6 O at 2.12 Å [MgO₆ octahedron, angles 85 to 95°]", "C": "1 O at 1.29 Å and 2 N at 1.34 and 1.35 Å", "O": "1 C at 1.29 Å, 1 Mg at 2.12 Å and 2 Ba at 2.87 and 2.93 Å", "N": "2 C at 1.34 and 1.35 Å (117° apart) and 1 Ba at 2.82 Å"}, "shortest_distances_of_other_pairs_Å": {"Ba–Mg": 3.67}, "lowest_mixture_of_other_formulas": [{"formula": "BaC2O2N2", "space_group": "R-3c", "share_of_atoms": 0.333, "formation_energy_eV_per_atom": -1.366, "structure_is_from": "the Materials Project"}, {"formula": "BaCO3", "space_group": "Pnma", "share_of_atoms": 0.238, "formation_energy_eV_per_atom": -2.45, "structure_is_from": "the Materials Project"}, {"formula": "N2", "space_group": "Pa-3", "share_of_atoms": 0.191, "formation_energy_eV_per_atom": -0.016, "structure_is_from": "the Materials Project"}, {"formula": "C", "share_of_atoms": 0.143}, {"formula": "MgO", "space_group": "Fm-3m", "share_of_atoms": 0.095, "formation_energy_eV_per_atom": -2.973, "structure_is_from": "the Materials Project"}], "energy_above_that_mixture_meV_per_atom": 2}, "measured": ["Measured at 153 K: a = 6.979 Å and c = 16.976 Å (Li et al., Journal of Materials Chemistry C, 2018; COD 7237522). The relaxed volume is 0.2% larger. In the measured cell, the relaxed fractional coordinates put every atom within 0.02 Å of its measured place.", "Measured: volume 11.37 Å³/atom (153 K, diffraction)."], "notes_on_the_results": {"notes": ["Through its 6 O and 3 N, Ba shares a face with 1 Mg, edges with 3 Ba and 3 C, and corners with 3 Mg and 6 C. Through its 6 O, Mg shares faces with 2 Ba, and corners with 6 Ba and 6 C. Through its 1 O and 2 N, C shares an edge with 1 Ba, and corners with 2 Ba, 1 Mg and 2 C (C–N–C 117°).", "The formation energy is relative to bcc Ba, hcp Mg, graphite, O₂ molecules and N₂ molecules.", "The relaxed crystal is itself among the listed phases, and the Materials Project or the COD lists a sample in its space group.", "No moments survive from a start with parallel spins.", "The band gap is direct, at the zone-boundary point k = (0, 0.5, 1). Here k is in the reciprocal axes of the conventional cell."]}, "run_times": {"relaxation_and_ground_state": ["r²SCAN single point (21 atoms, 50 k-points, spin-polarised): 12 s on 4 vCPUs (AMD EPYC).", "r²SCAN single point (21 atoms, 162 k-points): 6 s on 16 vCPUs (AMD EPYC).", "r²SCAN relaxation (21 atoms, 50 k-points, 7 steps): 6 s on 16 vCPUs (AMD EPYC).", "r²SCAN single point with band energies (21 atoms, 50 k-points, bands at 41 k-points): 8 s on 16 vCPUs (AMD EPYC).", "r²SCAN single point with band energies (21 atoms, 50 k-points, bands at 7 k-points): 6 s on 4 vCPUs (AMD EPYC).", "Together these used 6.5 vCPU-minutes."]}}